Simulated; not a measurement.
{"material": "monolayer α-In₂Se₃ (octahedral In down) on Rh(111)", "family": "contacts to monolayer semiconductors", "design": {"channel": "octa-down-In2Se3", "contact": "Rh", "face": null}, "system": "monolayer α-In₂Se₃ (octahedral In down) on Rh(111)", "channel": "α-In₂Se₃ (octahedral In down)", "contact": "Rh", "contact_structure": "fcc", "contact_face": "(111)", "method": "One unstrained sheet on a slab of the contact, relaxed in r²SCAN+rVV10 by our DFT code, with 0.1 eV of Gaussian smearing, from a structure that the learned potential PET-MAD had chosen and relaxed. The free sheet's HSE06 band edges, with spin–orbit shifts from r²SCAN in VASP, are placed by the electrostatic potential at the sheet's innermost atoms. The values are the cells' weighted mean.", "check_against_measurements": {"summary": "Against published spectra of 18 monolayers on clean conductors (such as those of Bruix et al.), hole barriers were 0.20 eV off (root mean square, and 0.64 at worst), and the change from one channel to another 0.13 eV off, while three monolayer transistors' electron barriers (Xing et al. and Liu et al.) were 0.16 to 0.63 eV under the calculated ones. The change from one contact to another is much less sure: in those spectra it was 0.23 eV off, no better than predicting no change (0.20), and in devices, mostly of thicker flakes that were calculated as one sheet, it was 0.34 eV off against 0.42, a gain that rests on one laboratory's series, with only 5 of 14 large calculated changes measured at half their size or more. One more measured contact gave no result, as its relaxation didn't settle. A later comparison, with one spectrum each of MoSSe, WSSe, PtTe₂, phosphorene, arsenene and PbI₂ (such as that of Sakano et al.), was worse: their hole barriers were 0.38 eV off (0.73 for phosphorene), and a change of channel 0.41 eV, against 0.73 for predicting none. Beyond those, only the dichalcogenides of Mo and W, PtSe₂, InSe and GaSe were compared. The other properties, the metallic compounds and most of the other contacts weren't.", "properties": {"electron barrier": {"bar": "missed, with an error of 0.23 eV in a change of contact in spectra, against 0.20 for predicting no change, though it met the bar in devices and, over all the spectra, for a change of channel", "least_change_taken_as_resolved": "0.45 eV"}, "hole barrier": {"bar": "missed, with an error of 0.23 eV in a change of contact in spectra, against 0.20 for predicting no change, though it met the bar in devices and, over all the spectra, for a change of channel", "least_change_taken_as_resolved": "0.45 eV"}}, "failed": {"a barrier's change between two contacts, against spectra": "an error in a change of 0.23 eV, against a bar of 0.40 and 0.20 for predicting no change, though it beat that against devices"}}, "limits": "This is an ideal, clean and static contact to an undoped sheet, unlike a metal that is evaporated straight onto one. The free sheet's edges are moved rigidly, which leaves out the contact's screening of the gap and the mixing of their states. Barriers read from transistors can be far lower. Only pure Fe, Co and Ni have spin, and no charge density wave is looked for, though a contact's free top layer can relax into one. The sheet can shift one thin slab's work function by up to about 0.3 eV.", "notes": ["its edges are moved with the potential at its middle, so once carriers enter a band that lies on one side, the barriers can be off by about 0.3 eV"], "caution": "Some of these results are doubtful; see the notes after them.", "definitions": "The electron barrier is the sheet's conduction edge less the Fermi level, and the hole barrier the Fermi level less its valence edge. The spacing is between the two facing planes of atoms. The work of separation parts the two without letting either relax.", "free_sheet": {"structure": "α", "lattice_A": [4.028, 4.028], "ionisation_energy_eV": 6.893, "electron_affinity_eV": 5.355}, "values": {"electron_barrier_eV": -0.318, "hole_barrier_eV": 1.856, "work_function_of_slab_underside_eV": 5.231, "vacuum_level_change_on_adding_sheet_eV": -1.165, "rigid_work_of_separation_J_per_m2": 1.853, "spacing_between_outer_planes_A": 2.152}, "cells": [{"contact_thickness": "4 planes", "contact_strains": [0.0027, 0.0027], "area_A2": 56.2, "weight": 0.5, "values": {"electron_barrier_eV": -0.313, "hole_barrier_eV": 1.85, "work_function_of_slab_underside_eV": 5.213, "vacuum_level_change_on_adding_sheet_eV": -1.146, "rigid_work_of_separation_J_per_m2": 1.85, "spacing_between_outer_planes_A": 2.149}, "largest_force_eV_per_A": 0.036, "structure_from_learned_potential": {"cell_A": [[8.056, 0.0, 0.0], [-4.028, 6.976, 0.0], [0.0, 0.0, 29.639]], "symbols": ["Se", "In", "Se", "In", "Se", "Se", "In", "Se", "In", "Se", "Se", "In", "Se", "In", "Se", "Se", "In", "Se", "In", "Se", "Rh", "Rh", "Rh", "Rh", "Rh", "Rh", "Rh", "Rh", "Rh", "Rh", "Rh", "Rh", "Rh", "Rh", "Rh", "Rh", "Rh", "Rh", "Rh", "Rh", "Rh", "Rh", "Rh", "Rh", "Rh", "Rh", "Rh", "Rh", "Rh", "Rh", "Rh", "Rh", "Rh", "Rh", "Rh", "Rh"], "positions_A": [[4.03, 2.35, 22.593], [4.029, 4.683, 21.38], [4.033, 4.73, 18.823], [6.048, 3.49, 17.302], [4.027, 2.319, 15.898], [2.033, 5.851, 22.638], [2.018, 8.164, 21.374], [2.09, 8.102, 18.821], [4.035, 6.977, 16.977], [1.966, 5.79, 15.615], [8.058, 2.333, 22.63], [8.057, 4.682, 21.464], [8.057, 4.653, 18.898], [10.066, 3.497, 17.304], [8.059, 2.39, 15.613], [6.027, 5.85, 22.639], [6.039, 8.162, 21.376], [5.975, 8.106, 18.822], [8.059, 6.964, 17.317], [6.1, 5.786, 15.613], [5.376, 0.006, 13.496], [4.029, 2.327, 13.525], [2.682, 0.005, 13.495], [2.692, 4.654, 13.494], [1.345, 2.321, 13.494], [0.001, 0.001, 13.452], [-0.0, 4.652, 13.467], [6.711, 2.321, 13.497], [5.364, 4.653, 13.495], [2.685, 6.201, 11.316], [5.37, 1.55, 11.316], [0.0, 6.201, 11.316], [4.028, 3.876, 11.316], [2.685, 1.55, 11.316], [-2.685, 6.201, 11.316], [1.343, 3.876, 11.316], [0.0, 1.55, 11.316], [-1.343, 3.876, 11.316], [4.028, 5.426, 9.15], [6.713, 0.775, 9.15], [1.343, 5.426, 9.15], [5.37, 3.101, 9.15], [4.028, 0.775, 9.15], [-1.343, 5.426, 9.15], [2.685, 3.101, 9.15], [1.343, 0.775, 9.15], [0.0, 3.101, 9.15], [-2.685, 4.651, 7.0], [-4.028, 6.976, 7.0], [2.685, 4.651, 7.0], [-1.343, 2.326, 7.0], [1.343, 6.976, 7.0], [0.0, 4.651, 7.0], [4.028, 2.326, 7.0], [-1.343, 6.976, 7.0], [1.343, 2.326, 7.0]]}, "structure_after_dft": {"cell_A": [[8.056, 0.0, 0.0], [-4.028, 6.976, 0.0], [0.0, 0.0, 29.639]], "symbols": ["Se", "In", "Se", "In", "Se", "Se", "In", "Se", "In", "Se", "Se", "In", "Se", "In", "Se", "Se", "In", "Se", "In", "Se", "Rh", "Rh", "Rh", "Rh", "Rh", "Rh", "Rh", "Rh", "Rh", "Rh", "Rh", "Rh", "Rh", "Rh", "Rh", "Rh", "Rh", "Rh", "Rh", "Rh", "Rh", "Rh", "Rh", "Rh", "Rh", "Rh", "Rh", "Rh", "Rh", "Rh", "Rh", "Rh", "Rh", "Rh", "Rh", "Rh"], "positions_A": [[4.032, 2.348, 22.54], [4.032, 4.682, 21.323], [4.031, 4.722, 18.774], [6.056, 3.499, 17.28], [4.031, 2.328, 15.848], [2.041, 5.849, 22.597], [2.026, 8.158, 21.324], [2.073, 8.112, 18.776], [4.035, 6.984, 16.958], [1.962, 5.787, 15.581], [8.06, 2.322, 22.598], [8.06, 4.674, 21.433], [8.059, 4.654, 18.89], [10.06, 3.501, 17.276], [8.058, 2.402, 15.58], [6.022, 5.849, 22.598], [6.038, 8.158, 21.324], [5.992, 8.114, 18.776], [8.06, 6.963, 17.279], [6.105, 5.782, 15.58], [5.374, 0.008, 13.497], [4.028, 2.326, 13.5], [2.682, 0.008, 13.497], [2.694, 4.65, 13.498], [1.348, 2.319, 13.497], [0.0, 0.0, 13.467], [-0.0, 4.651, 13.527], [6.708, 2.319, 13.498], [5.362, 4.651, 13.498], [2.685, 6.201, 11.325], [5.37, 1.55, 11.325], [0.0, 6.201, 11.325], [4.028, 3.876, 11.325], [2.685, 1.55, 11.325], [-2.685, 6.201, 11.325], [1.343, 3.876, 11.325], [0.0, 1.55, 11.325], [-1.343, 3.876, 11.325], [4.028, 5.426, 9.169], [6.713, 0.775, 9.169], [1.343, 5.426, 9.169], [5.37, 3.101, 9.169], [4.028, 0.775, 9.169], [-1.343, 5.426, 9.169], [2.685, 3.101, 9.169], [1.343, 0.775, 9.169], [0.0, 3.101, 9.169], [-2.685, 4.651, 7.025], [-4.028, 6.976, 7.025], [2.685, 4.651, 7.025], [-1.343, 2.326, 7.025], [1.343, 6.976, 7.025], [0.0, 4.651, 7.025], [4.028, 2.326, 7.025], [-1.343, 6.976, 7.025], [1.343, 2.326, 7.025]]}}, {"contact_thickness": "5 planes", "contact_strains": [0.0027, 0.0027], "area_A2": 56.2, "weight": 0.5, "values": {"electron_barrier_eV": -0.324, "hole_barrier_eV": 1.862, "work_function_of_slab_underside_eV": 5.249, "vacuum_level_change_on_adding_sheet_eV": -1.183, "rigid_work_of_separation_J_per_m2": 1.857, "spacing_between_outer_planes_A": 2.154}, "largest_force_eV_per_A": 0.033, "structure_from_learned_potential": {"cell_A": [[8.056, 0.0, 0.0], [-4.028, 6.976, 0.0], [0.0, 0.0, 31.839]], "symbols": ["Se", "In", "Se", "In", "Se", "Se", "In", "Se", "In", "Se", "Se", "In", "Se", "In", "Se", "Se", "In", "Se", "In", "Se", "Rh", "Rh", "Rh", "Rh", "Rh", "Rh", "Rh", "Rh", "Rh", "Rh", "Rh", "Rh", "Rh", "Rh", "Rh", "Rh", "Rh", "Rh", "Rh", "Rh", "Rh", "Rh", "Rh", "Rh", "Rh", "Rh", "Rh", "Rh", "Rh", "Rh", "Rh", "Rh", "Rh", "Rh", "Rh", "Rh", "Rh", "Rh", "Rh", "Rh", "Rh", "Rh", "Rh", "Rh", "Rh"], "positions_A": [[6.708, -0.01, 24.838], [6.706, 2.336, 23.666], [6.711, 2.327, 21.099], [8.72, 1.174, 19.505], [6.714, 0.068, 17.808], [4.676, 3.506, 24.839], [4.688, 5.82, 23.58], [4.633, 5.783, 21.024], [6.713, 4.641, 19.515], [4.757, 3.461, 17.809], [10.737, 0.01, 24.792], [10.735, 2.34, 23.574], [10.744, 2.412, 21.018], [12.759, 1.165, 19.505], [10.738, -0.004, 18.097], [8.74, 3.508, 24.834], [8.726, 5.823, 23.575], [8.8, 5.776, 21.021], [10.746, 4.657, 19.171], [8.676, 3.465, 17.811], [5.368, -0.006, 15.691], [4.021, 2.327, 15.691], [2.686, 0.002, 15.723], [2.686, 4.652, 15.644], [1.349, 2.328, 15.69], [0.002, -0.005, 15.689], [0.006, 4.656, 15.691], [6.712, 2.326, 15.66], [5.367, 4.656, 15.691], [2.685, 6.201, 13.522], [5.37, 1.55, 13.522], [0.0, 6.201, 13.522], [4.028, 3.876, 13.522], [2.685, 1.55, 13.522], [-2.685, 6.201, 13.522], [1.343, 3.876, 13.522], [0.0, 1.55, 13.522], [-1.343, 3.876, 13.522], [4.028, 5.426, 11.326], [6.713, 0.775, 11.326], [1.343, 5.426, 11.326], [5.37, 3.101, 11.326], [4.028, 0.775, 11.326], [-1.343, 5.426, 11.326], [2.685, 3.101, 11.326], [1.343, 0.775, 11.326], [0.0, 3.101, 11.326], [-2.685, 4.651, 9.144], [-4.028, 6.976, 9.144], [2.685, 4.651, 9.144], [-1.343, 2.326, 9.144], [1.343, 6.976, 9.144], [0.0, 4.651, 9.144], [4.028, 2.326, 9.144], [-1.343, 6.976, 9.144], [1.343, 2.326, 9.144], [-1.343, 3.876, 7.0], [-2.685, 6.201, 7.0], [4.028, 3.876, 7.0], [0.0, 1.55, 7.0], [2.685, 6.201, 7.0], [1.343, 3.876, 7.0], [5.37, 1.55, 7.0], [0.0, 6.201, 7.0], [2.685, 1.55, 7.0]]}, "structure_after_dft": {"cell_A": [[8.056, 0.0, 0.0], [-4.028, 6.976, 0.0], [0.0, 0.0, 31.839]], "symbols": ["Se", "In", "Se", "In", "Se", "Se", "In", "Se", "In", "Se", "Se", "In", "Se", "In", "Se", "Se", "In", "Se", "In", "Se", "Rh", "Rh", "Rh", "Rh", "Rh", "Rh", "Rh", "Rh", "Rh", "Rh", "Rh", "Rh", "Rh", "Rh", "Rh", "Rh", "Rh", "Rh", "Rh", "Rh", "Rh", "Rh", "Rh", "Rh", "Rh", "Rh", "Rh", "Rh", "Rh", "Rh", "Rh", "Rh", "Rh", "Rh", "Rh", "Rh", "Rh", "Rh", "Rh", "Rh", "Rh", "Rh", "Rh", "Rh", "Rh"], "positions_A": [[6.713, -0.025, 24.798], [6.713, 2.333, 23.645], [6.714, 2.33, 21.097], [8.722, 1.174, 19.499], [6.714, 0.111, 17.773], [4.67, 3.513, 24.797], [4.692, 5.818, 23.518], [4.63, 5.778, 20.966], [6.715, 4.645, 19.497], [4.785, 3.443, 17.774], [10.741, 0.008, 24.738], [10.741, 2.34, 23.518], [10.742, 2.418, 20.966], [12.762, 1.173, 19.5], [10.742, 0.004, 18.061], [8.756, 3.512, 24.796], [8.733, 5.818, 23.518], [8.8, 5.778, 20.967], [10.744, 4.662, 19.077], [8.646, 3.445, 17.774], [5.362, -0.009, 15.689], [4.016, 2.323, 15.69], [2.686, 0.001, 15.71], [2.686, 4.651, 15.655], [1.355, 2.323, 15.69], [0.009, -0.009, 15.689], [0.004, 4.664, 15.689], [6.713, 2.326, 15.723], [5.368, 4.664, 15.689], [2.685, 6.201, 13.528], [5.37, 1.55, 13.528], [0.0, 6.201, 13.528], [4.028, 3.876, 13.528], [2.685, 1.55, 13.528], [-2.685, 6.201, 13.528], [1.343, 3.876, 13.528], [0.0, 1.55, 13.528], [-1.343, 3.876, 13.528], [4.028, 5.426, 11.338], [6.713, 0.775, 11.338], [1.343, 5.426, 11.338], [5.37, 3.101, 11.338], [4.028, 0.775, 11.338], [-1.343, 5.426, 11.338], [2.685, 3.101, 11.338], [1.343, 0.775, 11.338], [0.0, 3.101, 11.338], [-2.685, 4.651, 9.168], [-4.028, 6.976, 9.168], [2.685, 4.651, 9.168], [-1.343, 2.326, 9.168], [1.343, 6.976, 9.168], [0.0, 4.651, 9.168], [4.028, 2.326, 9.168], [-1.343, 6.976, 9.168], [1.343, 2.326, 9.168], [-1.343, 3.876, 7.024], [-2.685, 6.201, 7.024], [4.028, 3.876, 7.024], [0.0, 1.55, 7.024], [2.685, 6.201, 7.024], [1.343, 3.876, 7.024], [5.37, 1.55, 7.024], [0.0, 6.201, 7.024], [2.685, 1.55, 7.024]]}}], "notes_on_the_results": {"notes": ["the sheet is polar, so its ionisation energy and affinity are those of the side that faces the contact; on the free sheet's far side the vacuum level differs from that side's by −1.36 eV, in r²SCAN", "in the slab's own method the sheet's conduction edge lies at −0.45 eV from the Fermi level, so with 0.1 eV of smearing electrons enter that band and hold the Fermi level there; the electron barrier uses HSE06's edge with its spin–orbit shift, which lies at +0.13 eV from that one", "the sheet is chemically bound, by over 1 J/m², so mixed states may lie in its gap, and the barriers only say where the free sheet's edges would lie"]}, "run_times": ["starting structure from the learned potential PET-MAD, 2 runs (56 to 65 atoms): 59 to 61 s each on 16 vCPUs (AMD EPYC).", "r²SCAN+rVV10 relaxation in our DFT code, 2 runs (56 to 65 atoms): 344 to 1,155 s each on 16 vCPUs (Intel Xeon).", "r²SCAN+rVV10 single point in our DFT code, 2 runs (56 to 65 atoms): 242 to 333 s each on 16 vCPUs (Intel Xeon).", "r²SCAN+rVV10 single points on the whole and its two parts in our DFT code, 2 runs (56 to 65 atoms): 140 to 178 s each on 16 vCPUs (AMD EPYC, Intel Xeon)."]}